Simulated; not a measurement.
{"material": "amorphous P₀.₆Hf₀.₄O₁.₆₇N₀.₄₂ on GaN", "family": "amorphous insulators on GaN and silicon carbide", "design": {"channel": "GaN", "host": "P", "guest": "Hf", "share": 0.4, "nitrogen": 0.2}, "what": "one periodic stack of amorphous P₀.₆Hf₀.₄O₁.₆₇N₀.₄₂ and GaN(0001), with two interfaces", "formula": "Ga120Hf15H18N138O67P22", "method": "Quenched from the melt with the learned potential PET-MAD, and partly relaxed in r²SCAN with the channel's inner planes held. The barriers use this stack's line-up, HSE06 edges for the channel, and dielectric-dependent PBE0 edges for the vibrating glass. The channel is two mirrored halves, whose backs are capped with hydrogen and face each other across a gap.", "check_against_measurements": {"summary": "Barriers for holes were compared with 18 photoemission values from three groups, mostly of simple oxides on GaN. A change of insulator within one group's values was 0.63 eV off, against 1.03 eV for predicting no change, but among the metal oxides alone it was hardly better than predicting no change. Barriers for electrons failed the same check (1.6 eV off, no better than no change), and oxynitrides, the interface's own dipole and the other properties are unchecked.", "properties": {"barrier for holes": {"bar": "missed, with an error in a change of 0.63 eV, where 0.5 was allowed and predicting no change gives 1.03", "least_change_taken_as_resolved": "0.65 eV"}}, "failed": {"barrier for electrons": "an error in a change of 1.63 eV, against a bar of 0.50 and 1.60 for predicting no change"}}, "known_limit": "Against 12 measured cases on GaN and SiC, ten of this method's conduction edges were within about 0.8 eV, as often high as low. MgO's was about 3 eV too low, and that of an oxide of Al and Ti 1.5 eV too high. So a change in the barrier for electrons between insulators was no better than predicting none.", "caveats": ["By our own rule, a cell is partly crystallised if its cations' strongest Bragg peak is over half a perfect crystal's. Glassy ones have 0.15 to 0.4 of it, and some lie between.", "The hybrid's gaps of these glasses can miss those of real films by about 2 eV either way. Silica's is 9.9 eV against a measured 8.9 (Afanas'ev and Stesmans, 2000), and MgO's barriers on GaN are 2.3 eV for holes and 0.1 for electrons, against a measured 1.2 and 2.8 (Supardan and colleagues, 2019)."], "quench_ps": 13.8, "partly_crystallised": false, "strongest_bragg_peak_of_the_cations": 0.253, "barriers_ev": {"electrons": 3.36, "holes": 0.514}, "r2scan_gap_at_one_k_point_ev": 0.015, "largest_force_left_ev_angstrom": 0.146, "structure_from_learned_potential": {"lattice_angstrom": [[9.567, 5.524, 0.0], [-9.567, 5.524, 0.0], [0.0, 0.0, 48.894]], "sites_fractional": [["Ga", 0.0023, 0.5022, 0.571], ["Ga", 0.1714, 0.8368, 0.5715], ["Ga", 0.9984, 0.0023, 0.575], ["Ga", 0.1705, 0.3392, 0.5748], ["Ga", 0.334, 0.6671, 0.5716], ["Ga", 0.3374, 0.1713, 0.5792], ["Ga", 0.5045, 0.5007, 0.5722], ["Ga", 0.6605, 0.828, 0.5739], ["Ga", 0.5064, 0.0039, 0.5716], ["Ga", 0.6689, 0.336, 0.5729], ["Ga", 0.8425, 0.669, 0.5756], ["Ga", 0.8352, 0.1665, 0.5713], ["N", 0.169, 0.668, 0.5591], ["N", 0.3381, 0.0066, 0.562], ["N", 0.1679, 0.1677, 0.5628], ["N", 0.3377, 0.5032, 0.5595], ["N", 0.5009, 0.8341, 0.5594], ["N", 0.5, 0.3303, 0.5607], ["N", 0.6761, 0.6698, 0.5617], ["N", 0.8288, 0.9949, 0.561], ["N", 0.6725, 0.1723, 0.5593], ["N", 0.8358, 0.5036, 0.5601], ["N", 0.0027, 0.8387, 0.5613], ["N", 0.0018, 0.3352, 0.5599], ["Ga", 0.1673, 0.6668, 0.5197], ["Ga", 0.3342, 0.0025, 0.5213], ["Ga", 0.1676, 0.1668, 0.5222], ["Ga", 0.3335, 0.4999, 0.5203], ["Ga", 0.5005, 0.8333, 0.52], ["Ga", 0.499, 0.3317, 0.5211], ["Ga", 0.6685, 0.6672, 0.5212], ["Ga", 0.8327, 0.9986, 0.5208], ["Ga", 0.6679, 0.1681, 0.52], ["Ga", 0.8331, 0.5007, 0.5205], ["Ga", 0.9994, 0.8341, 0.5211], ["Ga", 0.001, 0.3337, 0.5203], ["N", 0.0, 0.5, 0.5076], ["N", 0.1667, 0.8333, 0.5076], ["N", 0.0, 0.0, 0.5076], ["N", 0.1667, 0.3333, 0.5076], ["N", 0.3333, 0.6667, 0.5076], ["N", 0.3333, 0.1667, 0.5076], ["N", 0.5, 0.5, 0.5076], ["N", 0.6667, 0.8333, 0.5076], ["N", 0.5, 0.0, 0.5076], ["N", 0.6667, 0.3333, 0.5076], ["N", 0.8333, 0.6667, 0.5076], ["N", 0.8333, 0.1667, 0.5076], ["Ga", 0.0, 0.5, 0.4676], ["Ga", 0.1667, 0.8333, 0.4676], ["Ga", 0.0, 0.0, 0.4676], ["Ga", 0.1667, 0.3333, 0.4676], ["Ga", 0.3333, 0.6667, 0.4676], ["Ga", 0.3333, 0.1667, 0.4676], ["Ga", 0.5, 0.5, 0.4676], ["Ga", 0.6667, 0.8333, 0.4676], ["Ga", 0.5, 0.0, 0.4676], ["Ga", 0.6667, 0.3333, 0.4676], ["Ga", 0.8333, 0.6667, 0.4676], ["Ga", 0.8333, 0.1667, 0.4676], ["N", 0.1667, 0.6667, 0.4545], ["N", 0.3333, 1.0, 0.4545], ["N", 0.1667, 0.1667, 0.4545], ["N", 0.3333, 0.5, 0.4545], ["N", 0.5, 0.8333, 0.4545], ["N", 0.5, 0.3333, 0.4545], ["N", 0.6667, 0.6667, 0.4545], ["N", 0.8333, 1.0, 0.4545], ["N", 0.6667, 0.1667, 0.4545], ["N", 0.8333, 0.5, 0.4545], ["N", 0.0, 0.8333, 0.4545], ["N", 1.0, 0.3333, 0.4545], ["Ga", 0.1667, 0.6667, 0.4145], ["Ga", 0.3333, 1.0, 0.4145], ["Ga", 0.1667, 0.1667, 0.4145], ["Ga", 0.3333, 0.5, 0.4145], ["Ga", 0.5, 0.8333, 0.4145], ["Ga", 0.5, 0.3333, 0.4145], ["Ga", 0.6667, 0.6667, 0.4145], ["Ga", 0.8333, 1.0, 0.4145], ["Ga", 0.6667, 0.1667, 0.4145], ["Ga", 0.8333, 0.5, 0.4145], ["Ga", 0.0, 0.8333, 0.4145], ["Ga", 1.0, 0.3333, 0.4145], ["N", 0.0, 0.5, 0.4014], ["N", 0.1667, 0.8333, 0.4014], ["N", 0.0, 0.0, 0.4014], ["N", 0.1667, 0.3333, 0.4014], ["N", 0.3333, 0.6667, 0.4014], ["N", 0.3333, 0.1667, 0.4014], ["N", 0.5, 0.5, 0.4014], ["N", 0.6667, 0.8333, 0.4014], ["N", 0.5, 0.0, 0.4014], ["N", 0.6667, 0.3333, 0.4014], ["N", 0.8333, 0.6667, 0.4014], ["N", 0.8333, 0.1667, 0.4014], ["Ga", 0.0, 0.5, 0.3614], ["Ga", 0.1667, 0.8333, 0.3614], ["Ga", 0.0, 0.0, 0.3614], ["Ga", 0.1667, 0.3333, 0.3614], ["Ga", 0.3333, 0.6667, 0.3614], ["Ga", 0.3333, 0.1667, 0.3614], ["Ga", 0.5, 0.5, 0.3614], ["Ga", 0.6667, 0.8333, 0.3614], ["Ga", 0.5, 0.0, 0.3614], ["Ga", 0.6667, 0.3333, 0.3614], ["Ga", 0.8333, 0.6667, 0.3614], ["Ga", 0.8333, 0.1667, 0.3614], ["N", 0.1667, 0.6667, 0.3483], ["N", 0.3333, 1.0, 0.3483], ["N", 0.1667, 0.1667, 0.3483], ["N", 0.3333, 0.5, 0.3483], ["N", 0.5, 0.8333, 0.3483], ["N", 0.5, 0.3333, 0.3483], ["N", 0.6667, 0.6667, 0.3483], ["N", 0.8333, 1.0, 0.3483], ["N", 0.6667, 0.1667, 0.3483], ["N", 0.8333, 0.5, 0.3483], ["N", 0.0, 0.8333, 0.3483], ["N", 1.0, 0.3333, 0.3483], ["H", 0.3333, 1.0, 0.3274], ["H", 0.1667, 0.1667, 0.3274], ["H", 0.3333, 0.5, 0.3274], ["H", 0.5, 0.8333, 0.3274], ["H", 0.6667, 0.6667, 0.3274], ["H", 0.6667, 0.1667, 0.3274], ["H", 0.8333, 0.5, 0.3274], ["H", 0.0, 0.8333, 0.3274], ["H", 1.0, 0.3333, 0.3274], ["Ga", 0.0042, 0.5078, 0.9997], ["Ga", 0.1724, 0.833, 0.9987], ["Ga", 0.0061, 0.0034, 0.0008], ["Ga", 0.1736, 0.3323, 0.9985], ["Ga", 0.3359, 0.6707, 0.0005], ["Ga", 0.3371, 0.1664, 0.0017], ["Ga", 0.5061, 0.5062, 0.0065], ["Ga", 0.6595, 0.8289, 0.0023], ["Ga", 0.4979, 0.0016, 0.999], ["Ga", 0.6732, 0.3373, 0.0011], ["Ga", 0.8315, 0.6696, 0.9971], ["Ga", 0.8345, 0.1643, 0.9981], ["N", 0.1692, 0.6681, 0.0149], ["N", 0.3347, 0.9992, 0.0144], ["N", 0.1711, 0.1688, 0.0143], ["N", 0.3353, 0.5006, 0.0127], ["N", 0.4974, 0.8383, 0.0141], ["N", 0.5051, 0.3374, 0.0134], ["N", 0.6716, 0.6693, 0.0156], ["N", 0.8331, 0.9985, 0.012], ["N", 0.6704, 0.1666, 0.0125], ["N", 0.8358, 0.5055, 0.0135], ["N", 0.0022, 0.8338, 0.0114], ["N", 0.0031, 0.3327, 0.0102], ["Ga", 0.1667, 0.6674, 0.0534], ["Ga", 0.3332, 0.9983, 0.0533], ["Ga", 0.1673, 0.167, 0.0535], ["Ga", 0.3319, 0.5002, 0.0534], ["Ga", 0.4986, 0.8342, 0.0534], ["Ga", 0.5008, 0.3325, 0.0538], ["Ga", 0.6693, 0.668, 0.0545], ["Ga", 0.8336, 0.0003, 0.0527], ["Ga", 0.6669, 0.1657, 0.0526], ["Ga", 0.8343, 0.5018, 0.0528], ["Ga", 0.0007, 0.8325, 0.052], ["Ga", 0.0003, 0.3336, 0.0519], ["N", 0.0, 0.5, 0.0662], ["N", 0.1667, 0.8333, 0.0662], ["N", 0.0, 0.0, 0.0662], ["N", 0.1667, 0.3333, 0.0662], ["N", 0.3333, 0.6667, 0.0662], ["N", 0.3333, 0.1667, 0.0662], ["N", 0.5, 0.5, 0.0662], ["N", 0.6667, 0.8333, 0.0662], ["N", 0.5, 0.0, 0.0662], ["N", 0.6667, 0.3333, 0.0662], ["N", 0.8333, 0.6667, 0.0662], ["N", 0.8333, 0.1667, 0.0662], ["Ga", 0.0, 0.5, 0.1062], ["Ga", 0.1667, 0.8333, 0.1062], ["Ga", 0.0, 0.0, 0.1062], ["Ga", 0.1667, 0.3333, 0.1062], ["Ga", 0.3333, 0.6667, 0.1062], ["Ga", 0.3333, 0.1667, 0.1062], ["Ga", 0.5, 0.5, 0.1062], ["Ga", 0.6667, 0.8333, 0.1062], ["Ga", 0.5, 0.0, 0.1062], ["Ga", 0.6667, 0.3333, 0.1062], ["Ga", 0.8333, 0.6667, 0.1062], ["Ga", 0.8333, 0.1667, 0.1062], ["N", 0.1667, 0.6667, 0.1193], ["N", 0.3333, 1.0, 0.1193], ["N", 0.1667, 0.1667, 0.1193], ["N", 0.3333, 0.5, 0.1193], ["N", 0.5, 0.8333, 0.1193], ["N", 0.5, 0.3333, 0.1193], ["N", 0.6667, 0.6667, 0.1193], ["N", 0.8333, 1.0, 0.1193], ["N", 0.6667, 0.1667, 0.1193], ["N", 0.8333, 0.5, 0.1193], ["N", 0.0, 0.8333, 0.1193], ["N", 1.0, 0.3333, 0.1193], ["Ga", 0.1667, 0.6667, 0.1594], ["Ga", 0.3333, 1.0, 0.1594], ["Ga", 0.1667, 0.1667, 0.1594], ["Ga", 0.3333, 0.5, 0.1594], ["Ga", 0.5, 0.8333, 0.1594], ["Ga", 0.5, 0.3333, 0.1594], ["Ga", 0.6667, 0.6667, 0.1594], ["Ga", 0.8333, 1.0, 0.1594], ["Ga", 0.6667, 0.1667, 0.1594], ["Ga", 0.8333, 0.5, 0.1594], ["Ga", 0.0, 0.8333, 0.1594], ["Ga", 1.0, 0.3333, 0.1594], ["N", 0.0, 0.5, 0.1724], ["N", 0.1667, 0.8333, 0.1724], ["N", 0.0, 0.0, 0.1724], ["N", 0.1667, 0.3333, 0.1724], ["N", 0.3333, 0.6667, 0.1724], ["N", 0.3333, 0.1667, 0.1724], ["N", 0.5, 0.5, 0.1724], ["N", 0.6667, 0.8333, 0.1724], ["N", 0.5, 0.0, 0.1724], ["N", 0.6667, 0.3333, 0.1724], ["N", 0.8333, 0.6667, 0.1724], ["N", 0.8333, 0.1667, 0.1724], ["Ga", 0.0, 0.5, 0.2125], ["Ga", 0.1667, 0.8333, 0.2125], ["Ga", 0.0, 0.0, 0.2125], ["Ga", 0.1667, 0.3333, 0.2125], ["Ga", 0.3333, 0.6667, 0.2125], ["Ga", 0.3333, 0.1667, 0.2125], ["Ga", 0.5, 0.5, 0.2125], ["Ga", 0.6667, 0.8333, 0.2125], ["Ga", 0.5, 0.0, 0.2125], ["Ga", 0.6667, 0.3333, 0.2125], ["Ga", 0.8333, 0.6667, 0.2125], ["Ga", 0.8333, 0.1667, 0.2125], ["N", 0.1667, 0.6667, 0.2256], ["N", 0.3333, 1.0, 0.2256], ["N", 0.1667, 0.1667, 0.2256], ["N", 0.3333, 0.5, 0.2256], ["N", 0.5, 0.8333, 0.2256], ["N", 0.5, 0.3333, 0.2256], ["N", 0.6667, 0.6667, 0.2256], ["N", 0.8333, 1.0, 0.2256], ["N", 0.6667, 0.1667, 0.2256], ["N", 0.8333, 0.5, 0.2256], ["N", 0.0, 0.8333, 0.2256], ["N", 1.0, 0.3333, 0.2256], ["H", 0.3333, 1.0, 0.2464], ["H", 0.1667, 0.1667, 0.2464], ["H", 0.3333, 0.5, 0.2464], ["H", 0.5, 0.8333, 0.2464], ["H", 0.6667, 0.6667, 0.2464], ["H", 0.6667, 0.1667, 0.2464], ["H", 0.8333, 0.5, 0.2464], ["H", 0.0, 0.8333, 0.2464], ["H", 1.0, 0.3333, 0.2464], ["N", 0.3404, 0.2017, 0.6171], ["P", 0.0348, 0.6756, 0.6218], ["O", 0.9588, 0.3371, 0.8775], ["O", 0.8452, 0.359, 0.9192], ["O", 0.0478, 0.8537, 0.7253], ["O", 0.5844, 0.5842, 0.8269], ["O", 0.5204, 0.3226, 0.8364], ["O", 0.1442, 0.4797, 0.6633], ["O", 0.842, 0.8999, 0.713], ["O", 0.7914, 0.2718, 0.6475], ["O", 0.0566, 0.611, 0.7201], ["N", 0.5896, 0.5952, 0.9072], ["O", 0.3493, 0.7004, 0.6096], ["Hf", 0.6785, 0.7461, 0.9384], ["O", 0.4664, 0.3464, 0.8874], ["P", 0.863, 0.1014, 0.9285], ["O", 0.1029, 0.0711, 0.7055], ["O", 0.4736, 0.8419, 0.6501], ["P", 0.7415, 0.4251, 0.7848], ["O", 0.879, 0.1694, 0.6086], ["N", 0.4981, 0.6845, 0.8658], ["P", 0.4686, 0.63, 0.8964], ["O", 0.0177, 0.9638, 0.8873], ["O", 0.2108, 0.3041, 0.9621], ["P", 0.3872, 0.1801, 0.647], ["P", 0.2172, 0.7121, 0.7189], ["Hf", 0.6186, 0.0558, 0.6428], ["O", 0.7059, 0.2643, 0.8742], ["O", 0.0178, 0.5299, 0.61], ["N", 0.2119, 0.8281, 0.9607], ["O", 0.0096, 0.1792, 0.6494], ["Hf", 0.3165, 0.0145, 0.9377], ["Hf", 0.8441, 0.534, 0.9408], ["O", 0.6592, 0.0819, 0.8021], ["Hf", 0.1412, 0.3425, 0.881], ["O", 0.7066, 0.3421, 0.964], ["O", 0.7398, 0.4958, 0.8144], ["P", 0.0165, 0.4518, 0.7983], ["O", 0.5903, 0.3061, 0.7793], ["Hf", 0.2352, 0.996, 0.7029], ["N", 0.0009, 0.0216, 0.7551], ["P", 0.6, 0.725, 0.8414], ["O", 0.0971, 0.649, 0.8706], ["Hf", 0.4559, 0.9053, 0.819], ["O", 0.2022, 0.5034, 0.8551], ["O", 0.0549, 0.3401, 0.799], ["P", 0.9828, 0.9604, 0.7248], ["P", 0.1095, 0.7069, 0.9004], ["N", 0.7029, 0.5289, 0.8663], ["P", 0.8034, 0.1978, 0.81], ["N", 0.7646, 0.121, 0.9066], ["P", 0.1465, 0.9564, 0.8777], ["O", 0.901, 0.6741, 0.6128], ["O", 0.0271, 0.0497, 0.964], ["P", 0.0708, 0.9954, 0.7804], ["O", 0.5797, 0.7508, 0.97], ["O", 0.2302, 0.1117, 0.783], ["O", 0.814, 0.9461, 0.9297], ["O", 0.0967, 0.9004, 0.8482], ["Hf", 0.0257, 0.365, 0.6352], ["O", 0.4997, 0.7446, 0.9173], ["O", 0.253, 0.7815, 0.7468], ["O", 0.5077, 0.4993, 0.6086], ["P", 0.1548, 0.6048, 0.8448], ["Hf", 0.6493, 0.1798, 0.9386], ["O", 0.7317, 0.4704, 0.6556], ["Hf", 0.2624, 0.6833, 0.6677], ["O", 0.7577, 0.8267, 0.8473], ["O", 0.4882, 0.1196, 0.9121], ["N", 0.1801, 0.3765, 0.6117], ["O", 0.0009, 0.0069, 0.8069], ["O", 0.2092, 0.1234, 0.9276], ["P", 0.8214, 0.2752, 0.8926], ["N", 0.1862, 0.6528, 0.9194], ["O", 0.376, 0.0992, 0.731], ["P", 0.6948, 0.3411, 0.6413], ["O", 0.957, 0.6566, 0.909], ["P", 0.1252, 0.1702, 0.9445], ["O", 0.2929, 0.0422, 0.6621], ["O", 0.701, 0.3509, 0.6095], ["N", 0.8338, 0.3462, 0.7943], ["O", 0.9499, 0.9849, 0.6132], ["P", 0.9034, 0.0721, 0.6298], ["Hf", 0.4061, 0.1282, 0.77], ["O", 0.4755, 0.0283, 0.8484], ["O", 0.0727, 0.5546, 0.7747], ["O", 0.3259, 0.4932, 0.8991], ["N", 0.2525, 0.8223, 0.694], ["O", 0.6712, 0.4284, 0.9162], ["Hf", 0.0182, 0.6859, 0.7555], ["O", 0.3675, 0.1508, 0.9665], ["Hf", 0.4865, 0.1831, 0.87], ["O", 0.3941, 0.97, 0.7882], ["O", 0.2791, 0.0996, 0.8742], ["O", 0.8135, 0.1406, 0.9574], ["N", 0.1936, 0.8762, 0.8989], ["O", 0.4251, 0.61, 0.6482], ["P", 0.6088, 0.4741, 0.8934], ["O", 0.1607, 0.8023, 0.6084], ["O", 0.0709, 0.1826, 0.857], ["N", 0.0283, 0.2011, 0.923], ["P", 0.175, 0.6681, 0.9516], ["O", 0.5615, 0.0234, 0.6068], ["N", 0.0276, 0.5349, 0.8255], ["P", 0.6343, 0.4775, 0.8375], ["O", 0.5137, 0.0227, 0.9611], ["O", 0.3856, 0.3, 0.6637], ["Hf", 0.3519, 0.4008, 0.6322], ["O", 0.0654, 0.8525, 0.7811], ["O", 0.2892, 0.6327, 0.7069], ["Hf", 0.9637, 0.982, 0.8465], ["O", 0.7653, 0.9921, 0.6451], ["N", 0.7884, 0.6641, 0.9597], ["O", 0.2817, 0.7386, 0.8341], ["N", 0.8187, 0.5416, 0.7641], ["N", 0.5446, 0.1974, 0.6496], ["O", 0.0751, 0.6769, 0.6512], ["N", 0.0177, 0.5585, 0.9629], ["P", 0.4749, 0.7338, 0.6283], ["O", 0.6085, 0.7854, 0.6121], ["O", 0.2808, 0.6306, 0.9648], ["O", 0.5592, 0.7926, 0.8186]]}, "structure_after_r2scan": {"lattice_angstrom": [[9.567, 5.524, 0.0], [-9.567, 5.524, 0.0], [0.0, 0.0, 48.894]], "sites_fractional": [["Ga", 0.9994, 0.497, 0.5687], ["Ga", 0.1691, 0.8328, 0.5729], ["Ga", 0.995, 1.0, 0.5754], ["Ga", 0.1667, 0.3354, 0.5739], ["Ga", 0.332, 0.6636, 0.5717], ["Ga", 0.3329, 0.1698, 0.5796], ["Ga", 0.4986, 0.4965, 0.5737], ["Ga", 0.6589, 0.8258, 0.574], ["Ga", 0.5035, 0.002, 0.5719], ["Ga", 0.666, 0.3339, 0.5735], ["Ga", 0.8402, 0.6646, 0.5762], ["Ga", 0.8334, 0.1645, 0.5711], ["N", 0.168, 0.6666, 0.559], ["N", 0.3341, 0.0032, 0.5625], ["N", 0.1644, 0.1637, 0.5625], ["N", 0.3348, 0.5005, 0.5593], ["N", 0.4989, 0.8321, 0.5598], ["N", 0.4972, 0.3288, 0.5612], ["N", 0.6726, 0.6655, 0.5626], ["N", 0.8265, 0.9926, 0.5609], ["N", 0.6701, 0.1706, 0.5598], ["N", 0.8324, 0.5008, 0.5599], ["N", 0.0008, 0.8356, 0.5622], ["N", 0.9985, 0.3306, 0.5588], ["Ga", 0.1679, 0.6674, 0.5197], ["Ga", 0.3334, 0.002, 0.5216], ["Ga", 0.1671, 0.1661, 0.5221], ["Ga", 0.3334, 0.4997, 0.5203], ["Ga", 0.5002, 0.8332, 0.5202], ["Ga", 0.4985, 0.3318, 0.5215], ["Ga", 0.6678, 0.6661, 0.5217], ["Ga", 0.8325, 0.9984, 0.5208], ["Ga", 0.6675, 0.1682, 0.5202], ["Ga", 0.8319, 0.5003, 0.5203], ["Ga", 0.9994, 0.8337, 0.5215], ["Ga", 0.0006, 0.3327, 0.5197], ["N", 0.0, 0.5, 0.5076], ["N", 0.1667, 0.8333, 0.5076], ["N", 0.0, 0.0, 0.5076], ["N", 0.1667, 0.3333, 0.5076], ["N", 0.3333, 0.6667, 0.5076], ["N", 0.3333, 0.1667, 0.5076], ["N", 0.5, 0.5, 0.5076], ["N", 0.6667, 0.8333, 0.5076], ["N", 0.5, 0.0, 0.5076], ["N", 0.6667, 0.3333, 0.5076], ["N", 0.8333, 0.6667, 0.5076], ["N", 0.8333, 0.1667, 0.5076], ["Ga", 0.0, 0.5, 0.4676], ["Ga", 0.1667, 0.8333, 0.4676], ["Ga", 0.0, 0.0, 0.4676], ["Ga", 0.1667, 0.3333, 0.4676], ["Ga", 0.3333, 0.6667, 0.4676], ["Ga", 0.3333, 0.1667, 0.4676], ["Ga", 0.5, 0.5, 0.4676], ["Ga", 0.6667, 0.8333, 0.4676], ["Ga", 0.5, 0.0, 0.4676], ["Ga", 0.6667, 0.3333, 0.4676], ["Ga", 0.8333, 0.6667, 0.4676], ["Ga", 0.8333, 0.1667, 0.4676], ["N", 0.1667, 0.6667, 0.4545], ["N", 0.3333, 1.0, 0.4545], ["N", 0.1667, 0.1667, 0.4545], ["N", 0.3333, 0.5, 0.4545], ["N", 0.5, 0.8333, 0.4545], ["N", 0.5, 0.3333, 0.4545], ["N", 0.6667, 0.6667, 0.4545], ["N", 0.8333, 1.0, 0.4545], ["N", 0.6667, 0.1667, 0.4545], ["N", 0.8333, 0.5, 0.4545], ["N", 0.0, 0.8333, 0.4545], ["N", 1.0, 0.3333, 0.4545], ["Ga", 0.1667, 0.6667, 0.4145], ["Ga", 0.3333, 1.0, 0.4145], ["Ga", 0.1667, 0.1667, 0.4145], ["Ga", 0.3333, 0.5, 0.4145], ["Ga", 0.5, 0.8333, 0.4145], ["Ga", 0.5, 0.3333, 0.4145], ["Ga", 0.6667, 0.6667, 0.4145], ["Ga", 0.8333, 1.0, 0.4145], ["Ga", 0.6667, 0.1667, 0.4145], ["Ga", 0.8333, 0.5, 0.4145], ["Ga", 0.0, 0.8333, 0.4145], ["Ga", 1.0, 0.3333, 0.4145], ["N", 0.0, 0.5, 0.4014], ["N", 0.1667, 0.8333, 0.4014], ["N", 0.0, 0.0, 0.4014], ["N", 0.1667, 0.3333, 0.4014], ["N", 0.3333, 0.6667, 0.4014], ["N", 0.3333, 0.1667, 0.4014], ["N", 0.5, 0.5, 0.4014], ["N", 0.6667, 0.8333, 0.4014], ["N", 0.5, 0.0, 0.4014], ["N", 0.6667, 0.3333, 0.4014], ["N", 0.8333, 0.6667, 0.4014], ["N", 0.8333, 0.1667, 0.4014], ["Ga", 0.0, 0.5, 0.3614], ["Ga", 0.1667, 0.8333, 0.3614], ["Ga", 0.0, 0.0, 0.3614], ["Ga", 0.1667, 0.3333, 0.3614], ["Ga", 0.3333, 0.6667, 0.3614], ["Ga", 0.3333, 0.1667, 0.3614], ["Ga", 0.5, 0.5, 0.3614], ["Ga", 0.6667, 0.8333, 0.3614], ["Ga", 0.5, 0.0, 0.3614], ["Ga", 0.6667, 0.3333, 0.3614], ["Ga", 0.8333, 0.6667, 0.3614], ["Ga", 0.8333, 0.1667, 0.3614], ["N", 0.1667, 0.6667, 0.3483], ["N", 0.3333, 1.0, 0.3483], ["N", 0.1667, 0.1667, 0.3483], ["N", 0.3333, 0.5, 0.3483], ["N", 0.5, 0.8333, 0.3483], ["N", 0.5, 0.3333, 0.3483], ["N", 0.6667, 0.6667, 0.3483], ["N", 0.8333, 1.0, 0.3483], ["N", 0.6667, 0.1667, 0.3483], ["N", 0.8333, 0.5, 0.3483], ["N", 0.0, 0.8333, 0.3483], ["N", 1.0, 0.3333, 0.3483], ["H", 0.3333, 1.0, 0.3274], ["H", 0.1667, 0.1667, 0.3274], ["H", 0.3333, 0.5, 0.3274], ["H", 0.5, 0.8333, 0.3274], ["H", 0.6667, 0.6667, 0.3274], ["H", 0.6667, 0.1667, 0.3274], ["H", 0.8333, 0.5, 0.3274], ["H", 0.0, 0.8333, 0.3274], ["H", 1.0, 0.3333, 0.3274], ["Ga", 0.0023, 0.5063, 0.9999], ["Ga", 0.1718, 0.8344, 0.9987], ["Ga", 0.0032, 0.0017, 0.0007], ["Ga", 0.1696, 0.3303, 0.9991], ["Ga", 0.3326, 0.6669, 0.9998], ["Ga", 0.3386, 0.1684, 0.0003], ["Ga", 0.5083, 0.5201, 0.0016], ["Ga", 0.6548, 0.8205, 0.0029], ["Ga", 0.4979, 0.0003, 0.0002], ["Ga", 0.669, 0.3373, 0.0017], ["Ga", 0.8298, 0.6685, 0.9975], ["Ga", 0.8296, 0.1637, 0.9988], ["N", 0.1682, 0.6688, 0.0145], ["N", 0.3343, 0.0006, 0.014], ["N", 0.17, 0.167, 0.0137], ["N", 0.3307, 0.4986, 0.0127], ["N", 0.4963, 0.8342, 0.0138], ["N", 0.5022, 0.3433, 0.0119], ["N", 0.6754, 0.6703, 0.0167], ["N", 0.8291, 0.9957, 0.0113], ["N", 0.6677, 0.1674, 0.0133], ["N", 0.8349, 0.5043, 0.0134], ["N", 0.0016, 0.8335, 0.0114], ["N", 1.0, 0.3316, 0.0107], ["Ga", 0.1668, 0.6675, 0.0533], ["Ga", 0.3328, 0.9991, 0.0532], ["Ga", 0.1677, 0.167, 0.0532], ["Ga", 0.3326, 0.4998, 0.0529], ["Ga", 0.4983, 0.8335, 0.0534], ["Ga", 0.5001, 0.3349, 0.0527], ["Ga", 0.6685, 0.6664, 0.0549], ["Ga", 0.8329, 0.9996, 0.0526], ["Ga", 0.6667, 0.1663, 0.0531], ["Ga", 0.8341, 0.5018, 0.0528], ["Ga", 0.0001, 0.8321, 0.052], ["Ga", 0.0001, 0.3337, 0.0521], ["N", 0.0, 0.5, 0.0662], ["N", 0.1667, 0.8333, 0.0662], ["N", 0.0, 0.0, 0.0662], ["N", 0.1667, 0.3333, 0.0662], ["N", 0.3333, 0.6667, 0.0662], ["N", 0.3333, 0.1667, 0.0662], ["N", 0.5, 0.5, 0.0662], ["N", 0.6667, 0.8333, 0.0662], ["N", 0.5, 0.0, 0.0662], ["N", 0.6667, 0.3333, 0.0662], ["N", 0.8333, 0.6667, 0.0662], ["N", 0.8333, 0.1667, 0.0662], ["Ga", 0.0, 0.5, 0.1062], ["Ga", 0.1667, 0.8333, 0.1062], ["Ga", 0.0, 0.0, 0.1062], ["Ga", 0.1667, 0.3333, 0.1062], ["Ga", 0.3333, 0.6667, 0.1062], ["Ga", 0.3333, 0.1667, 0.1062], ["Ga", 0.5, 0.5, 0.1062], ["Ga", 0.6667, 0.8333, 0.1062], ["Ga", 0.5, 0.0, 0.1062], ["Ga", 0.6667, 0.3333, 0.1062], ["Ga", 0.8333, 0.6667, 0.1062], ["Ga", 0.8333, 0.1667, 0.1062], ["N", 0.1667, 0.6667, 0.1193], ["N", 0.3333, 1.0, 0.1193], ["N", 0.1667, 0.1667, 0.1193], ["N", 0.3333, 0.5, 0.1193], ["N", 0.5, 0.8333, 0.1193], ["N", 0.5, 0.3333, 0.1193], ["N", 0.6667, 0.6667, 0.1193], ["N", 0.8333, 1.0, 0.1193], ["N", 0.6667, 0.1667, 0.1193], ["N", 0.8333, 0.5, 0.1193], ["N", 0.0, 0.8333, 0.1193], ["N", 1.0, 0.3333, 0.1193], ["Ga", 0.1667, 0.6667, 0.1594], ["Ga", 0.3333, 1.0, 0.1594], ["Ga", 0.1667, 0.1667, 0.1594], ["Ga", 0.3333, 0.5, 0.1594], ["Ga", 0.5, 0.8333, 0.1594], ["Ga", 0.5, 0.3333, 0.1594], ["Ga", 0.6667, 0.6667, 0.1594], ["Ga", 0.8333, 1.0, 0.1594], ["Ga", 0.6667, 0.1667, 0.1594], ["Ga", 0.8333, 0.5, 0.1594], ["Ga", 0.0, 0.8333, 0.1594], ["Ga", 1.0, 0.3333, 0.1594], ["N", 0.0, 0.5, 0.1724], ["N", 0.1667, 0.8333, 0.1724], ["N", 0.0, 0.0, 0.1724], ["N", 0.1667, 0.3333, 0.1724], ["N", 0.3333, 0.6667, 0.1724], ["N", 0.3333, 0.1667, 0.1724], ["N", 0.5, 0.5, 0.1724], ["N", 0.6667, 0.8333, 0.1724], ["N", 0.5, 0.0, 0.1724], ["N", 0.6667, 0.3333, 0.1724], ["N", 0.8333, 0.6667, 0.1724], ["N", 0.8333, 0.1667, 0.1724], ["Ga", 0.0, 0.5, 0.2125], ["Ga", 0.1667, 0.8333, 0.2125], ["Ga", 0.0, 0.0, 0.2125], ["Ga", 0.1667, 0.3333, 0.2125], ["Ga", 0.3333, 0.6667, 0.2125], ["Ga", 0.3333, 0.1667, 0.2125], ["Ga", 0.5, 0.5, 0.2125], ["Ga", 0.6667, 0.8333, 0.2125], ["Ga", 0.5, 0.0, 0.2125], ["Ga", 0.6667, 0.3333, 0.2125], ["Ga", 0.8333, 0.6667, 0.2125], ["Ga", 0.8333, 0.1667, 0.2125], ["N", 0.1667, 0.6667, 0.2256], ["N", 0.3333, 1.0, 0.2256], ["N", 0.1667, 0.1667, 0.2256], ["N", 0.3333, 0.5, 0.2256], ["N", 0.5, 0.8333, 0.2256], ["N", 0.5, 0.3333, 0.2256], ["N", 0.6667, 0.6667, 0.2256], ["N", 0.8333, 1.0, 0.2256], ["N", 0.6667, 0.1667, 0.2256], ["N", 0.8333, 0.5, 0.2256], ["N", 0.0, 0.8333, 0.2256], ["N", 1.0, 0.3333, 0.2256], ["H", 0.3333, 1.0, 0.2464], ["H", 0.1667, 0.1667, 0.2464], ["H", 0.3333, 0.5, 0.2464], ["H", 0.5, 0.8333, 0.2464], ["H", 0.6667, 0.6667, 0.2464], ["H", 0.6667, 0.1667, 0.2464], ["H", 0.8333, 0.5, 0.2464], ["H", 0.0, 0.8333, 0.2464], ["H", 1.0, 0.3333, 0.2464], ["N", 0.326, 0.1978, 0.6174], ["P", 0.0303, 0.6541, 0.6212], ["O", 0.929, 0.3039, 0.8779], ["O", 0.8264, 0.3447, 0.9192], ["O", 0.0158, 0.8171, 0.7235], ["O", 0.5507, 0.5684, 0.8282], ["O", 0.4911, 0.3074, 0.8363], ["O", 0.18, 0.4559, 0.6605], ["O", 0.8012, 0.8494, 0.7145], ["O", 0.7811, 0.271, 0.6457], ["O", 0.0293, 0.5764, 0.7185], ["N", 0.5718, 0.5838, 0.9065], ["O", 0.3463, 0.6853, 0.6101], ["Hf", 0.6486, 0.7216, 0.9401], ["O", 0.4486, 0.3332, 0.8877], ["P", 0.8353, 0.0865, 0.9315], ["O", 0.0577, 0.0254, 0.7016], ["O", 0.4619, 0.8399, 0.6494], ["P", 0.7026, 0.3996, 0.7843], ["O", 0.8741, 0.1708, 0.6086], ["N", 0.4724, 0.6782, 0.8672], ["P", 0.4442, 0.613, 0.897], ["O", 0.99, 0.9451, 0.8855], ["O", 0.1851, 0.2979, 0.9616], ["P", 0.3755, 0.1778, 0.6471], ["P", 0.1889, 0.6825, 0.7184], ["Hf", 0.6062, 0.0549, 0.6437], ["O", 0.6792, 0.241, 0.8753], ["O", 0.0064, 0.512, 0.6071], ["N", 0.1967, 0.8269, 0.9596], ["O", 1.0, 0.1761, 0.6498], ["Hf", 0.2854, 0.012, 0.9348], ["Hf", 0.8252, 0.5196, 0.9414], ["O", 0.616, 0.0585, 0.802], ["Hf", 0.1158, 0.319, 0.8805], ["O", 0.6927, 0.3353, 0.9644], ["O", 0.702, 0.4811, 0.812], ["P", 0.977, 0.4247, 0.7995], ["O", 0.5522, 0.2791, 0.7789], ["Hf", 0.2079, 0.9658, 0.6999], ["N", 0.9714, 0.993, 0.7519], ["P", 0.5703, 0.7127, 0.8421], ["O", 0.0698, 0.6323, 0.8706], ["Hf", 0.4196, 0.8856, 0.8185], ["O", 0.1682, 0.4822, 0.8552], ["O", 0.0169, 0.3147, 0.8011], ["P", 0.9505, 0.9186, 0.7224], ["P", 0.0862, 0.6957, 0.9], ["N", 0.6821, 0.5123, 0.8651], ["P", 0.7595, 0.1711, 0.8108], ["N", 0.7347, 0.0997, 0.9091], ["P", 0.1225, 0.9442, 0.8759], ["O", 0.9007, 0.6634, 0.6138], ["O", 0.027, 0.0351, 0.9631], ["P", 0.0311, 0.9598, 0.7791], ["O", 0.541, 0.6793, 0.9744], ["O", 0.1881, 0.0768, 0.7809], ["O", 0.7787, 0.93, 0.9369], ["O", 0.0771, 0.8925, 0.846], ["Hf", 0.0213, 0.365, 0.6356], ["O", 0.4722, 0.72, 0.9197], ["O", 0.2184, 0.7478, 0.7465], ["O", 0.4777, 0.4962, 0.6098], ["P", 0.1228, 0.5843, 0.8449], ["Hf", 0.6212, 0.1661, 0.9399], ["O", 0.7291, 0.4687, 0.658], ["Hf", 0.267, 0.6627, 0.6683], ["O", 0.7292, 0.8129, 0.8471], ["O", 0.4618, 0.1029, 0.9122], ["N", 0.1632, 0.3661, 0.6105], ["O", 0.9565, 0.9739, 0.8043], ["O", 0.2003, 0.1352, 0.9257], ["P", 0.7949, 0.2522, 0.8938], ["N", 0.1697, 0.6473, 0.9187], ["O", 0.3364, 0.0659, 0.7297], ["P", 0.6854, 0.3429, 0.6418], ["O", 0.9359, 0.6433, 0.9094], ["P", 0.1061, 0.1637, 0.9442], ["O", 0.2833, 0.0352, 0.6617], ["O", 0.6832, 0.3626, 0.6103], ["N", 0.7941, 0.3211, 0.7956], ["O", 0.9385, 0.9823, 0.6134], ["P", 0.8937, 0.0715, 0.6298], ["Hf", 0.3699, 0.1021, 0.7685], ["O", 0.4393, 0.0104, 0.8475], ["O", 0.0338, 0.5243, 0.7754], ["O", 0.3026, 0.4741, 0.8987], ["N", 0.2294, 0.7942, 0.6932], ["O", 0.6569, 0.421, 0.9158], ["Hf", 0.9816, 0.6493, 0.7535], ["O", 0.3659, 0.1432, 0.9646], ["Hf", 0.4631, 0.1685, 0.8699], ["O", 0.354, 0.9445, 0.7869], ["O", 0.2542, 0.0888, 0.8742], ["O", 0.8051, 0.1458, 0.9591], ["N", 0.169, 0.8637, 0.8972], ["O", 0.4371, 0.6195, 0.6504], ["P", 0.5912, 0.4617, 0.8928], ["O", 0.1583, 0.7854, 0.6099], ["O", 0.0497, 0.1656, 0.855], ["N", 0.9986, 0.1779, 0.9231], ["P", 0.1659, 0.669, 0.9511], ["O", 0.5531, 0.0235, 0.6075], ["N", 0.9904, 0.5135, 0.8261], ["P", 0.6038, 0.4624, 0.837], ["O", 0.5163, 0.0077, 0.9628], ["O", 0.3675, 0.2911, 0.6645], ["Hf", 0.3271, 0.4005, 0.6352], ["O", 0.0183, 0.815, 0.7791], ["O", 0.2679, 0.607, 0.7076], ["Hf", 0.9358, 0.9651, 0.8451], ["O", 0.7554, 0.9939, 0.6451], ["N", 0.7737, 0.6532, 0.96], ["O", 0.2458, 0.7148, 0.8327], ["N", 0.7817, 0.5084, 0.762], ["N", 0.5344, 0.1982, 0.6499], ["O", 0.0683, 0.6262, 0.6498], ["N", 0.0093, 0.5574, 0.9627], ["P", 0.4756, 0.7333, 0.6285], ["O", 0.609, 0.7898, 0.6123], ["O", 0.274, 0.6366, 0.964], ["O", 0.5269, 0.7775, 0.8191]]}, "definitions": "The barrier for holes is the channel's valence edge less the insulator's, and that for electrons is the insulator's conduction edge less the channel's. By our own rule, the glass's valence edge passes over one filled level for every 20 anions, which in oxides usually puts it 0.2 to 0.7 eV under the highest, and with nitrogen can put it further. Its conduction edge passes over up to as many empty levels that are spread over fewer than ten atoms.", "run_times": ["r²SCAN and HSE06 on the channel's crystal (4 atoms): 11 s on 16 vCPUs (Intel Xeon).", "melt, quench and vibrations of the glass with PET-MAD, 6 runs (108 atoms): 2,049 to 2,199 s each on 4 vCPUs (AMD EPYC).", "r²SCAN relaxation of the glass in the DFT code, 5 runs (108 atoms): 284 to 940 s each on 16 vCPUs (Intel Xeon).", "levels of the glass in the DFT code, once with HSE06 and twice with dielectric-dependent PBE0, 5 runs (108 atoms): 391 to 708 s each on 16 vCPUs (AMD EPYC, Intel Xeon).", "r²SCAN relaxation of the glass in the DFT code, with no result: 1,705 s on 16 vCPUs (Intel Xeon).", "melt and quench of the insulator on the channel with PET-MAD, 10 runs (290 atoms): 586 to 1,503 s each on 16 vCPUs (AMD EPYC, Intel Xeon).", "r²SCAN relaxation of the stack in the DFT code, 10 runs (380 atoms): 399 to 1,346 s each on 16 vCPUs (AMD EPYC, Intel Xeon)."]}